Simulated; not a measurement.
{"formula": "Li4CuAl3O8", "space_group": "R-3m", "property": "orbital make-up of the electronic states", "method": {"name": "r²SCAN, with Löwdin's projections of the states", "program": "our DFT code", "known_error": "In our tests on 61 crystals, our DFT code and VASP agreed within 0.05 eV on a centre and 1 point on a share nine times in ten, but another choice of orbitals often changes a share by 10 to 60% of itself, and typically moves a centre by 0.1 eV, or by 0.3 for an early metal's d and 0.7 for a metal's p."}, "notes": ["Our DFT code projects the states on free atoms' orbitals, made orthogonal by Löwdin's method, and our own script averages over energy, so counts and shares are approximate.", "A shell's centre is the mean energy of the middle 80% of its filled states, over all its element's atoms, and its marks are the means around their 10% and 90% points. Its count includes its share of the bonds, so a formally empty shell has one too.", "What a shell has below the lowest energy that is counted, as in the 2s bands of N, O and F, is left out, so its count can be short.", "Energies are from the valence-band top, and states are counted down to −12 eV. A shell may have gaps between its marks, so its centre is a mean and needn't be a level. Weight in a distant band can pull a mark far out, and the centre too.", "The shares of the highest filled and the lowest empty state are means over any states that are degenerate with them. Those within 0.3 eV can differ, since a flatter band nearby can outweigh that state.", "The rest of the states lies in shells that aren't named, such as most elements' outer s, or in no orbital, as between the atoms. Most metals' empty p shells aren't projected on, so their neighbours' counts and shares take in part of that weight.", "The remaining notes are on the crystal's structure and ground state.", "r²SCAN can choose the wrong magnetic order, or give one to a crystal that really has none."], "caution": "The crystal's structure or ground state is in some doubt; see the notes after the results.", "structure": {"cell": {"a": 5.637, "c": 14.205}, "sites": [["Li", "3a", 0, 0, 0], ["Li", "9e", 0.5, 0, 0], ["Cu", "3b", 0, 0, 0.5], ["Al", "9d", 0.5, 0, 0.5], ["O", "6c", 0, 0, 0.239], ["O", "18h", 0.1612, 0.8388, 0.0937]], "relaxed_in": "r²SCAN", "starting_structure": "a calculated one, made by putting other elements into a structure from the Materials Project or the Crystallography Open Database and relaxing it with the learned potential PET-OMat"}, "values": {"filled_shells": {"Cu 3d": {"electrons_per_atom": 8.9, "centre_eV": -3.78, "lower_mark_eV": -6.0, "upper_mark_eV": -1.5}, "Al 3p": {"electrons_per_atom": 0.7, "centre_eV": -4.31, "lower_mark_eV": -5.8, "upper_mark_eV": -2.3}, "O 2p": {"electrons_per_atom": 5.2, "centre_eV": -3.06, "lower_mark_eV": -5.7, "upper_mark_eV": -1.2}}, "shares_within_0.3_eV_of_the_valence_band_top_percent": {"O 2p": 75, "Cu 3d": 22, "the rest": 2}, "shares_within_0.3_eV_of_the_conduction_band_bottom_percent": {"O 2p": 48, "Cu 3d": 47, "Al 3p": 1, "the rest": 4}, "shares_of_the_highest_filled_state_percent": {"O 2p": 77, "Cu 3d": 21, "the rest": 2}, "shares_of_the_lowest_empty_state_percent": {"Cu 3d": 50, "O 2p": 43, "Al 3p": 1, "the rest": 6}}, "ground_state": {"method": "r²SCAN", "program": "our DFT code", "energy_above_hull_meV_per_atom": 9, "magnetic_order": "antiferromagnetic"}, "notes_on_the_results": {"notes": ["The remaining notes are on the crystal's structure and ground state.", "A non-collinear magnetic order, of which none was calculated, is likely to be lower.", "Without a U, the gap in r²SCAN of a compound with moments on an open d shell can be several times too narrow."]}, "run_times": {"this_property": ["Our DFT code, r²SCAN single point with density of states (32 atoms, 75 k-points, 700-point k-mesh for the density of states, spin-polarised): 89 s on 16 vCPUs (Intel Xeon)."]}}